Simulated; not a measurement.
{"formula": "CaYbH2Cl2", "space_group": "P4mm", "property": "lattice thermal conductivity", "of": {"temperature_K": 300}, "method": {"name": "the phonons' Boltzmann equation with three-phonon, four-phonon and isotope scattering, and wave-like tunnelling between branches, on forces from r²SCAN", "program": "The DFT code, phono3py 4.13 and FourPhonon 1.3, with our own scripts for the force constants", "known_error": "In our test of r²SCAN near 300 K on 44 crystals that are bonded in three dimensions, it lay typically 13% above single crystals' measured values and 50% above polycrystals', and one in ten was off by a factor of 2. None of those was a metal or a magnet, or held hydrogen."}, "notes": ["The crystal is taken as perfectly ordered, and any mixing of its elements on one kind of site, as in a solid solution, would usually lower the conductivity, and greatly if their masses differ widely.", "The conductivity is a mean over directions, for the perfect lattice as it is at 0 K, whether or not that survives to this temperature.", "The force constants were fitted to the forces in 156 randomly displaced supercells, with Born charges found by perturbation theory with r²SCAN.", "The strongest bonds set the cubic forces' share, which says little of a loosely held atom.", "The carriers' medians are weighted by the heat that each mode carries, and that of the free path needn't be the product of the other two. These medians follow whichever modes still carry the heat, so more scattering can raise them.", "The carriers' speed along a direction is only its part that way, and the figures that name no direction are of the mean.", "Branches are counted from the lowest at each wavevector.", "The phonons' mesh has 2,025 wavevectors, and a listed mode's share of the heat is that of all its equivalent wavevectors together. The modes nearest Γ also stand for the longer waves that the mesh misses, so their shares, and those of the lowest frequencies, depend on the mesh.", "Tunnelling between branches is in the conductivity, and is left out of the shares of the heat and of the medians.", "Hydrogen's zero-point motion is large, and its effect on the force constants is left out. In our test, r²SCAN gave LiH 1.5 times its measured conductivity, and NaH 3 times a pressed pellet's.", "An element's sites are numbered in the order in which the structure lists them.", "Wavevectors q are in the reciprocal axes of the conventional cell.", "The values leave out spin–orbit coupling.", "The remaining notes are on the crystal's structure and ground state.", "r²SCAN binds trivalent Yb too weakly, by about 0.6 eV for each Yb atom beyond its usual error, and divalent YbCl₂ by 0.4, in our tests against measurement.", "r²SCAN puts ytterbium's filled 4f states too high, so the real gap may be much wider than r²SCAN's.", "The ground state's two gaps alone don't show whether spin–orbit coupling has inverted the bands.", "With spin–orbit coupling a gap in r²SCAN is usually too narrow, unless the bands are inverted, so it needn't be nearer the real one than the gap without."], "values": {"conductivity_W_per_m_K": 2.9, "conductivity_by_axis_W_per_m_K": {"a": 3.7, "b": 3.7, "c": 1.2}, "isotopically_pure_conductivity_W_per_m_K": 2.9, "conductivity_in_100_nm_grains_W_per_m_K": 2.2, "conductivity_by_axis_within_one_100_nm_grain_W_per_m_K": {"a": 2.8, "b": 2.8, "c": 0.86}, "frequency_below_which_heat_is_carried_in_100_nm_grains_cm-1": {"50%": 70, "90%": 189}, "percent_of_heat_by_the_lowest_three_branches_in_100_nm_grains": 67, "lattice_thermal_diffusivity_mm2_per_s": 1.6, "isochoric_heat_capacity_MJ_per_m3_K": 1.79, "heat_carriers": {"median_free_path_nm": 14, "median_speed_km_per_s": 2.1, "median_lifetime_ps": 6.8, "percent_of_heat_capacity_that_carries_half_the_heat": 1.8}, "heat_carriers_along_the_best_direction": {"median_speed_km_per_s": 1.6, "median_lifetime_ps": 6.4, "percent_of_heat_capacity_that_carries_half_the_heat": 1.4}, "heat_carriers_along_the_worst_direction": {"median_speed_km_per_s": 1.6, "median_lifetime_ps": 10, "percent_of_heat_capacity_that_carries_half_the_heat": 0.3}, "frequency_below_which_heat_is_carried_cm-1": {"50%": 55, "90%": 180}, "percent_of_heat_by_frequency_cm-1": {"0 to 20": 8, "20 to 40": 30, "40 to 60": 18, "60 to 80": 12, "80 to 100": 7, "100 to 120": 2, "120 to 140": 5, "140 to 160": 4, "160 to 180": 4, "180 to 200": 5, "over 200": 5}, "percent_of_heat_by_branch": {"1": 19, "2": 28, "3": 28, "4": 3, "5": 3, "6": 5, "7 to 18": 14}, "modes_that_carry_the_most_heat": [{"branch": 3, "at": "q = (1/15, 0, 0)", "equivalent_wavevectors": 4, "frequency_cm-1": 27, "speed_km_per_s": 4.4, "lifetime_ps": 71, "percent_of_heat": 8.0}, {"branch": 2, "at": "q = (1/15, 1/15, 0)", "equivalent_wavevectors": 4, "frequency_cm-1": 23, "speed_km_per_s": 2.7, "lifetime_ps": 110, "percent_of_heat": 4.0}, {"branch": 3, "at": "q = (1/15, 0, 1/9)", "equivalent_wavevectors": 8, "frequency_cm-1": 35, "speed_km_per_s": 4.1, "lifetime_ps": 17, "percent_of_heat": 2.8}, {"branch": 1, "at": "q = (1/15, 0, 1/9)", "equivalent_wavevectors": 8, "frequency_cm-1": 15, "speed_km_per_s": 2.1, "lifetime_ps": 58, "percent_of_heat": 2.3}, {"branch": 2, "at": "q = (1/15, 1/15, 1/9)", "equivalent_wavevectors": 8, "frequency_cm-1": 28, "speed_km_per_s": 2.7, "lifetime_ps": 35, "percent_of_heat": 2.1}, {"branch": 1, "at": "q = (1/15, 0, 0)", "equivalent_wavevectors": 4, "frequency_cm-1": 16, "speed_km_per_s": 2.7, "lifetime_ps": 39, "percent_of_heat": 1.7}, {"branch": 3, "at": "q = (0, 0, 1/9)", "equivalent_wavevectors": 2, "frequency_cm-1": 16, "speed_km_per_s": 3.0, "lifetime_ps": 67, "percent_of_heat": 1.5}, {"branch": 2, "at": "q = (1/15, 0, 1/9)", "equivalent_wavevectors": 8, "frequency_cm-1": 22, "speed_km_per_s": 2.7, "lifetime_ps": 21, "percent_of_heat": 1.4}], "heat_capacity_weighted_anharmonic_linewidth_percent_of_frequency": 2.5, "cubic_forces_at_classical_thermal_displacements_percent_of_harmonic": 19, "four_phonon_percent_of_heat_carrying_phonons_scattering": 10, "tunnelling_percent_of_conductivity": 4}, "structure": {"cell": {"a": 3.781, "c": 6.89}, "sites": [["Ca", "1a", 0, 0, 0], ["Yb", "1b", 0.5, 0.5, 0.3836], ["H", "2c", 0.5, 0, 0.1946], ["Cl", "1a", 0, 0, 0.5381], ["Cl", "1b", 0.5, 0.5, 0.8422]], "relaxed_in": "r²SCAN", "starting_structure": "a calculated one from the Open Quantum Materials Database"}, "ground_state": {"method": "r²SCAN", "program": "dft", "energy_above_hull_meV_per_atom": 4, "magnetic_order": "none"}, "notes_on_the_results": {"notes": ["The conductivity would be 12% higher without four-phonon scattering, and 2% lower in the relaxation-time approximation.", "Our own correction for the longest sound waves, which phono3py's mesh samples poorly, gives 11% of the conductivity.", "The grains' walls are taken to scatter every phonon. The conductivity in grains includes 0.12 W/(m K) of tunnelling, which was calculated again with the walls' scattering added to the modes' widths. The values by axis within one grain include tunnelling.", "Tunnelling isn't calculated again for the mean values without four-phonon scattering and with one isotope of each element, but is held at 0.12 W/(m K).", "By the fitted force constants, the lowest optical mode at Γ is 108 cm⁻¹, moving the atoms mostly perpendicular to c, with 36% of its kinetic energy on Cl (35% on Cl2), 34% on Yb and 30% on Ca; and the lowest mode of the waves that double the cell, at Z, is 49 cm⁻¹, moving the atoms mostly perpendicular to c, with 85% of its kinetic energy on Yb. A mode can be low because its atoms are heavy, so these shares needn't show which atom is held most loosely.", "A separate calculation of its harmonic spectrum, by frozen waves, found no imaginary mode at its own wavevectors."]}, "run_times": {"this_property": ["Drawing of randomly displaced supercells: 2 s on 4 vCPUs (AMD EPYC).", "r²SCAN single point, 150 runs: from 9 s (18 atoms, 18 k-points) to 47 s (30 atoms, 15 k-points) on 4 vCPUs (Intel Xeon), summing to 50 min.", "r²SCAN single point, 10 runs: from 5 s (18 atoms, 60 k-points) to 24 s (30 atoms, 20 k-points) on 16 vCPUs, summing to 2.1 min.", "r²SCAN DFPT permittivity and Born charges with their ground state (6 atoms, 384 k-points, 1,536-point k-mesh for the field's response in a reduced basis, 3,240-point k-mesh for the sum of the electric susceptibility): 39 s on 16 vCPUs (AMD EPYC).", "phono3py and FourPhonon, phonon Boltzmann transport with three-phonon scattering and randomly sampled four-phonon processes, after a fit of force constants to given forces (6 atoms, 2,025 three-phonon q-points): 3.7 min on 16 vCPUs (AMD EPYC).", "Together these used 5.1 vCPU-hours."]}}